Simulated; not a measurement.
{"formula": "Zn4P6N12Te", "space_group": "I-43m", "property": "surface energy and band edges", "of": {"face": "(2 1 1)", "terminations": ["half a plane of N, with N at 0.37 Å beneath it as cut", "half a plane of N, with 2 P at 0.64 Å beneath it as cut"]}, "method": {"name": "r²SCAN on a slab, with HSE06 for the band edges that are marked so", "program": "dft", "known_error": "In our tests on ten faces, ionisation energies were on average 0.4 eV off in HSE06 and 0.8 in r²SCAN, and up to 1.1 and 1.7 too low (MgO), and seven faces' affinities 0.3 and 0.4 eV off on average, and up to 0.9 and 1.2; the surface energy is untested."}, "notes": ["The band edges given are the crystal's own.", "Broken P–N bonds may be left dangling, and a face that rebonds can have a far lower energy and other band edges.", "The surface stress is rough: in our test on one face of a metal, it went from 0.8 to 1.9 N/m with the mesh and the thickness.", "The cut leaves half of one plane on each side, and a face that ends in a whole plane can have very different values.", "The cut breaks 4.7 P–N (1.63 Å), 4.7 Zn–N (2.02 Å) and 1.2 Zn–Te (2.59 Å) bonds per nm², for the two new faces together.", "The slab's two sides differ, so its energy and stress are their means, and any pair of numbers is in the order of the terminations.", "The slab is bare and stoichiometric. A learned potential (PET-OMat) chose its cut and starting positions, from which r²SCAN relaxed it, with its middle held. A reconstruction may have been missed.", "The remaining notes are on the crystal's structure and ground state.", "The gap in r²SCAN is typically 20 to 30% too narrow, by our tests.", "With spin–orbit coupling a gap in r²SCAN is usually too narrow, so it needn't be nearer the real one than the gap without."], "caution": "Some of these results are doubtful; see the notes after them.", "structure": {"cell": {"a": 8.3}, "sites": [["Zn", "8c", 0.1804, 0.1804, 0.1804], ["P", "12d", 0.25, 0.5, 0], ["N", "24g", 0.1423, 0.1423, 0.4172], ["Te", "2a", 0, 0, 0]], "relaxed_in": "r²SCAN", "starting_structure": "a guess, made by putting other elements into another crystal's structure, and relaxing or resizing it with learned potentials", "slab": {"atoms": 138, "thickness_A": 20.3, "surface_cell": {"a": 7.19, "b": 11.74, "gamma": 90.0}}}, "values": {"mean_surface_energy_J_per_m2": 2.02, "ionisation_energy_eV": [6.85, 7.03], "electron_affinity_eV": [1.85, 2.03], "ionisation_energy_hse06_eV": [7.29, 7.44], "electron_affinity_hse06_eV": [1.49, 1.64], "work_function_eV": [5.91, 6.09], "mean_tensile_surface_stress_averaged_over_directions_N_per_m": 0.1, "outer_atoms_move_out_from_slab_middle_A": [{"N": -0.12}, {"N": -0.24}]}, "ground_state": {"method": "r²SCAN", "program": "dft", "energy_above_hull_meV_per_atom": 0, "magnetic_order": "none"}, "notes_on_the_results": {"notes": ["Relaxing moves Zn atoms by up to 1.1 Å, so the values are of a face that has rearranged, and may no longer end as it was cut.", "The slab has no gap, because its faces have states of their own or charge passes between them. Moments or a larger reconstruction could open a gap and lower the energy.", "HSE06 was run on a mesh that is coarse for a slab with no gap, so its band edges are less sure.", "The values leave out spin–orbit coupling, which takes the crystal's gap from 5.00 to 4.87 eV, and can move both band edges.", "Another cut of this face, which the learned potential puts about as low or lower, wasn't calculated to the end or failed a check."]}, "run_times": {"this_property": ["The learned potential PET-OMat, first guess at the structure, which DFT may not use (23 atoms): 10 s on 4 vCPUs (AMD EPYC).", "The learned potential PET-OMat, screening and relaxations of candidate slabs, 4 runs: from 2.2 min (at most 128 atoms, 1 face) to 6.7 min (at most 128 atoms, 6 faces) on 16 vCPUs (AMD EPYC), summing to 17 min.", "r²SCAN single point, 20 runs: from 20 s (69 atoms, 9 k-points, cell with vacuum) to 6.9 min (138 atoms, 40 k-points, cell with vacuum) on 16 vCPUs (AMD EPYC), summing to 36 min.", "r²SCAN single point, 5 runs: from 13 s (23 atoms, 54 k-points) to 50 s (46 atoms, 30 k-points) on 4 vCPUs (AMD EPYC), summing to 2.4 min.", "r²SCAN relaxation in a fixed cell, 7 runs (cell with vacuum): from 24 s (69 atoms, 4 k-points, 6 steps) to 9.0 min (138 atoms, 24 k-points, 9 steps) on 16 vCPUs (AMD EPYC), summing to 20 min.", "r²SCAN single point with band energies, 2 runs (cell with vacuum): 78 s (115 atoms, 9 k-points, bands at 16 k-points) and 3.7 min (138 atoms, 12 k-points, bands at 17 k-points) on 16 vCPUs (AMD EPYC).", "r²SCAN single point with band energies (23 atoms, 3×3×3 k-mesh, bands at 1 k-point): 9 s on 4 vCPUs (AMD EPYC).", "HSE06 single point with band energies (23 atoms, 3×3×3 k-mesh, bands at 5 k-points): 25 s on 16 vCPUs (AMD EPYC).", "HSE06 single point, 3 runs (cell with vacuum): from 76 s (69 atoms, 4 k-points) to 5.8 min (92 atoms, 6 k-points) on 16 vCPUs (AMD EPYC), summing to 12 min.", "Together these used 24 vCPU-hours.", "These runs were for 6 cuts of its faces together."]}}